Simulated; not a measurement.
{"formula": "Ti2ON2", "space_group": "P1", "property": "effective masses", "method": {"name": "r²SCAN without spin–orbit coupling or phonons, as the bare bands' conductivity masses, averaged over each edge's carriers at 300 K", "program": "The DFT code and BoltzTraP2 26.3.1", "known_error": "In our tests against HSE06 with spin–orbit coupling, r²SCAN's mean masses were 8% off for the electrons of 12 semiconductors and 13% off for the holes of nine, which were mostly too light."}, "notes": ["A carrier's mass is the harmonic mean over directions.", "The distance to the next band is the least at one k-point, among the states within 0.1 eV of the edge.", "The remaining notes are on the crystal's structure and ground state.", "The gap in r²SCAN is typically 20 to 30% too narrow, by our tests."], "values": {"electron_mass_mₑ": 0.98, "electron_masses_by_direction_mₑ": {"at 23° from [011]": 0.83, "at 14° from b": 1.0, "at 7° from the normal to the bc plane": 1.1}, "electron_density_of_states_mass_mₑ": 0.99, "effective_density_of_conduction_states_at_300_K_per_cm3": 2.5e+19, "conduction_bottom_at": "Γ", "distance_to_the_next_conduction_band_eV": 0.56, "hole_mass_mₑ": 1.3, "hole_masses_by_direction_mₑ": {"at 3° from [011]": 0.59, "at 5° from [101]": 2.5, "at 4° from [110]": 5.5}, "hole_density_of_states_mass_mₑ": 2.5, "effective_density_of_valence_states_at_300_K_per_cm3": 9.6e+19, "valence_top_at": "Γ", "distance_to_the_next_valence_band_eV": 0.09}, "structure": {"cell": {"a": 8.152, "b": 8.166, "c": 8.168, "alpha": 109.64, "beta": 109.36, "gamma": 109.34}, "sites": [["Ti", "1a", 0, 0, 0], ["Ti", "1a", 0.0066, 0.5114, 0.4991], ["Ti", "1a", 0.0389, 0.284, 0.8324], ["Ti", "1a", 0.2178, 0.2491, 0.5393], ["Ti", "1a", 0.2476, 0.0468, 0.7813], ["Ti", "1a", 0.2645, 0.5508, 0.2962], ["Ti", "1a", 0.2996, 0.8408, 0.0394], ["Ti", "1a", 0.4661, 0.803, 0.7546], ["Ti", "1a", 0.5017, 0.5783, 0.0769], ["Ti", "1a", 0.5156, 0.0874, 0.5799], ["Ti", "1a", 0.5618, 0.3053, 0.3326], ["Ti", "1a", 0.7148, 0.7567, 0.5475], ["Ti", "1a", 0.7447, 0.042, 0.2793], ["Ti", "1a", 0.7715, 0.5563, 0.7951], ["Ti", "1a", 0.8152, 0.3433, 0.0517], ["Ti", "1a", 0.9766, 0.8074, 0.2547], ["O", "1a", 0.2537, 0.593, 0.0643], ["O", "1a", 0.27, 0.5064, 0.5253], ["O", "1a", 0.2968, 0.0932, 0.0651], ["O", "1a", 0.4807, 0.3252, 0.5598], ["O", "1a", 0.5344, 0.0872, 0.8448], ["O", "1a", 0.7114, 0.543, 0.0214], ["O", "1a", 0.7695, 0.8217, 0.3404], ["O", "1a", 0.992, 0.2889, 0.568], ["N", "1a", 0.0267, 0.2756, 0.0677], ["N", "1a", 0.0333, 0.5958, 0.3037], ["N", "1a", 0.0336, 0.7691, 0.026], ["N", "1a", 0.2129, 0.7736, 0.7537], ["N", "1a", 0.2209, 0.9995, 0.5196], ["N", "1a", 0.3086, 0.3234, 0.8346], ["N", "1a", 0.4837, 0.4964, 0.2782], ["N", "1a", 0.4925, 0.8222, 0.5199], ["N", "1a", 0.5252, 0.0426, 0.3333], ["N", "1a", 0.5344, 0.8113, 0.0192], ["N", "1a", 0.7196, 0.7817, 0.8032], ["N", "1a", 0.7469, 0.2697, 0.2393], ["N", "1a", 0.7953, 0.3085, 0.7802], ["N", "1a", 0.8066, 0.5525, 0.5675], ["N", "1a", 0.9827, 0.0069, 0.7388], ["N", "1a", 0.9983, 0.0599, 0.2573]], "relaxed_in": "r²SCAN", "starting_structure": "a calculated one from the Materials Project"}, "ground_state": {"method": "r²SCAN", "program": "dft", "energy_above_hull_meV_per_atom": 63, "magnetic_order": "none"}, "run_times": {"this_property": ["r²SCAN single point with band energies, 5 runs (40 atoms, 3×3×3 k-mesh): from 34 s (bands at 63 k-points) to 2.8 min (bands at 287 k-points) on 16 vCPUs, summing to 8.9 min.", "BoltzTraP2, band interpolation and Boltzmann transport (40 atoms, 5 bands, 589 irreducible k-points): 4 s on 4 vCPUs (AMD EPYC).", "Together these used 2.4 vCPU-hours."]}}